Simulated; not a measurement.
{"formula": "Ca2BeSi2O7", "space_group": "P-42_1m", "property": "piezoelectric response", "method": {"name": "r²SCAN, from the Berry phases and stresses of strained cells, the Born charges and the vibrations at Γ, at 0 K", "program": "dft", "known_error": "In our tests of r²SCAN on three crystals like wurtzite, d₃₃ was 2 to 20% from the measured one, and a soft crystal's coefficients, or those whose electrons' and atoms' parts largely cancel, can be much further off."}, "notes": ["The coefficients are the independent ones of one domain, in Voigt's notation, with x along a and y in the plane of a and b. e is for a held strain, and d for a free crystal. Both change sign in the inverted crystal.", "The remaining notes are on the crystal's structure and ground state.", "The gap in r²SCAN is typically 20 to 30% too narrow, by our tests."], "values": {"largest_longitudinal_e_C_per_m2": 0.43, "largest_longitudinal_d_pC_per_N": 4.1, "largest_shear_d_pC_per_N": 10.0, "size_of_hydrostatic_d_pC_per_N": 0.0, "largest_longitudinal_g_mV_m_per_N": 53.7, "largest_thickness_coupling_k2_percent": 1.2, "largest_shear_thickness_coupling_k2_percent": 6.0, "largest_clamped_film_e31f_C_per_m2": 0.59, "largest_harvesting_figure_GPa": 4.6, "e_C_per_m2": {"e14": 0.5, "e36": 0.11}, "d_pC_per_N": {"d14": 10.0, "d36": 1.2}, "elastic_constants_GPa": {"C11": 225, "C12": 81.8, "C13": 60.8, "C33": 208, "C44": 49.5, "C66": 93.6}}, "structure": {"cell": {"a": 7.411, "c": 4.984}, "sites": [["Ca", "4e", 0.164, 0.664, 0.4872], ["Be", "2a", 0, 0, 0], ["Si", "4e", 0.3526, 0.8526, 0.0397], ["O", "2c", 0, 0.5, 0.8338], ["O", "4e", 0.3598, 0.8598, 0.7185], ["O", "8f", 0.0863, 0.1647, 0.8185]], "relaxed_in": "r²SCAN", "starting_structure": "a measured one from the Crystallography Open Database"}, "ground_state": {"method": "r²SCAN", "program": "dft", "energy_above_hull_meV_per_atom": 0, "magnetic_order": "none"}, "notes_on_the_results": {"notes": ["The longitudinal e is largest in size along (x, y, z) = (0.58, 0.58, 0.58), at +0.43 C/m². Of that, +0.05 comes from the electrons with the atoms held, and +0.38 from the atoms' shifts, to which the vibration at 155 cm⁻¹ (66% Ca, 23% O and 10% Si, by kinetic energy) gives +0.35.", "A plate's most nearly longitudinal thickness vibration has a coupling k² of up to 1.2%, with the plate's normal along (x, y, z) = (0.53, 0.53, 0.66). Along it, the static permittivity with the cell held is 8.1, and the stiffness against stretching is 197 GPa. A shear thickness vibration's k² is up to 6.0%, with the normal along the lattice's [110]. Its motion is along (x, y, z) = (0.00, 0.00, 1.00), with an e of 0.50 C/m² in size and a stiffness at zero field of 49.5 GPa. The static permittivity along that normal is 8.8.", "In a film that its substrate holds in the plane, the transverse coefficient e₃₁,f, which is the charge on its faces for a stretch in the plane, is up to 0.59 C/m² in size, with the film's normal along (x, y, z) = (0.43, 0.78, 0.46). With that normal, e₃₁,f is −0.59 C/m² for a stretch along (x, y, z) = (−0.59, −0.15, 0.80), against −0.04 for one across that. Of the −0.59, −0.06 comes from the electrons with the atoms held, and −0.53 from the atoms' shifts, which follow the vibration at 155 cm⁻¹ (66% Ca, 23% O and 10% Si, by kinetic energy). The harvesting figure e₃₁,f²/ε is up to 4.6 GPa, with the normal along (x, y, z) = (0.43, 0.76, 0.49), where the film's relative permittivity is 8.6.", "In size, the largest longitudinal d is 4.1 pC/N, along (x, y, z) = (0.58, 0.58, 0.58). The largest voltage coefficient g of a plate with electrodes on its faces, which is d over the free crystal's permittivity, both along its normal, is 53.7 mV m/N, along (x, y, z) = (0.56, 0.56, 0.61). The largest shear coefficient of any cut is 10.0 pC/N in size, with the field along a, and the shear in the plane normal to the field. The crystal isn't polar, so an equal pressure on all sides gives no polarisation."]}, "run_times": {"this_property": ["r²SCAN DFPT Γ-point phonons, permittivity and Born charges with their ground state (24 atoms, 45 k-points, further k-points of its own for the field's response): 30 s on 16 vCPUs (AMD EPYC).", "r²SCAN single point with Berry-phase polarisation, 5 runs (24 atoms, 80 k-points): 10 to 74 s each on 4 vCPUs, summing to 2.5 min.", "Together these used 18 vCPU-minutes."]}}